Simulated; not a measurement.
{"formula": "Y2Ni2Sn", "space_group": "Immm", "property": "surface energy and work function", "of": {"face": "(1 0 1)", "terminations": ["Sn, with Y at 0.77 Å beneath it as cut", "Y, with 2 Ni at 1.13 Å beneath it as cut"]}, "method": {"name": "r²SCAN on a slab", "program": "dft", "known_error": "In our r²SCAN tests, work functions were 0.2 eV too low on average and up to 0.7 (37 faces of 16 crystals), and five elements' mean surface energies within 21% of measurement; compounds' are untested."}, "notes": ["The slab has no spin, so any moment that Ni would take up at the face is left out.", "The surface stress is rough: in our test on one face of a metal, it went from 0.8 to 1.9 N/m with the mesh and the thickness.", "The cut breaks 15.3 Y–Ni (2.97 Å), 15.3 Y–Sn (3.26 Å), 11.5 Y–Y (3.37 to 3.60 Å) and 7.7 Ni–Sn (2.67 Å) bonds per nm², for the two new faces together.", "The slab's two sides differ, so its energy and stress are their means, and any pair of numbers is in the order of the terminations.", "The slab is bare and stoichiometric. A learned potential (PET-OMat) chose its cut and starting positions, from which r²SCAN relaxed it, with its middle held. A reconstruction may have been missed, and no other thickness was tried.", "The values leave out spin–orbit coupling."], "structure": {"cell": {"a": 4.267, "b": 5.592, "c": 8.314}, "sites": [["Y", "4i", 0, 0, 0.2972], ["Ni", "4g", 0, 0.2881, 0], ["Sn", "2b", 0, 0.5, 0.5]], "relaxed_in": "r²SCAN", "starting_structure": "a calculated one from the Materials Project", "slab": {"atoms": 20, "thickness_A": 15.2, "surface_cell": {"a": 5.45, "b": 5.45, "gamma": 118.2}}}, "values": {"mean_surface_energy_J_per_m2": 1.52, "work_function_eV": [4.27, 2.62], "mean_tensile_surface_stress_averaged_over_directions_N_per_m": 1.6, "outer_atoms_move_out_from_slab_middle_A": [{"Sn": -0.11}, {"Y": -0.22}]}, "ground_state": {"method": "r²SCAN", "program": "dft", "energy_above_hull_meV_per_atom": 19, "magnetic_order": "none"}, "notes_on_the_results": {"notes": ["Another cut of this face gives 1.43 J/m², as the mean of its two sides.", "Another cut of this face gives 1.4 J/m²."]}, "run_times": {"this_property": ["The learned potential PET-OMat, first guess at the structure, which DFT may not use (5 atoms): 9 s on 4 vCPUs (AMD EPYC).", "The learned potential PET-OMat, screening and relaxations of candidate slabs, 4 runs (at most 112 atoms): from 27 s (1 face) to 1.9 min (12 faces) on 16 vCPUs, summing to 3.5 min.", "r²SCAN relaxation in a fixed cell, 6 runs (cell with vacuum): from 26 s (15 atoms, 81 k-points, 5 steps) to 1.9 min (40 atoms, 28 k-points, 5 steps) on 16 vCPUs (AMD EPYC), summing to 6.0 min.", "r²SCAN single point, 8 runs: from 20 s (15 atoms, 169 k-points, cell with vacuum) to 2.4 min (40 atoms, 60 k-points, cell with vacuum) on 16 vCPUs (AMD EPYC), summing to 7.5 min.", "r²SCAN single point, 3 runs (5 atoms): from 44 s (1,800 k-points) to 93 s (2,366 k-points) on 4 vCPUs (AMD EPYC), summing to 3.7 min.", "Together these used 4.8 vCPU-hours.", "These runs were for 6 cuts of its faces together."]}}